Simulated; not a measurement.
{"series": "On ScF₃(100) at its fivefold site, M(CH₃)₃ hands one CH₃ to one Sc atom, and leaves with one of the surface's halogen atoms", "what_changes": "the central atom M", "about": "These values are gathered from the members' own records, and the series may have further members that aren't given here. A pair of members is compared in the methods that have both. The methods disagree on it if two put it in opposite orders, each by more than any stated margin, and it's otherwise too close to tell if one is within that margin. Signs are counted likewise. A percentage is null where the mean size is within the margin. Agreement between methods doesn't show that they're right.", "quantities": [{"quantity": "the largest rise on the whole way from the reactants to the products, any desorption included, in eV", "methods_and_checks": ["A model of a step in thermal atomic layer etching. Materials and reagents are varied systematically, so this pair needn't be a known or workable etch. A star marks what is bound to the surface. Each gas is the one written molecule, though some would condense or form dimers, as those of Al and Ga do strongly. Plane-wave PAW DFT on slabs in the DFT code, with no zero-point terms. A learned potential proposed the structures, r²SCAN+rVV10 converged them, and any other method is a single point on those. This sort missed our check against the temperatures at which chlorosilanes begin to exchange Cl for F on fluoride powders, which tests only an order. Over 14 cases, the path's highest point over the free reagent in r²SCAN+rVV10 put 16 of 22 like pairs (73%) in the measured order, where the mark was 75% and chance gives 50%. No other reagent or sort of surface was tested. Si(CH₃)₄, which doesn't react, lay above SiCl₄ on 5 of the 5 fluorides that have both values, where the mark was 5 of 6. No single step's measured barrier was found. RPBE has no dispersion term, so can put a state that dispersion binds, as it does a large adsorbed molecule, far too high. The methods' agreement is therefore also counted without it. A search with twice the effort and another seed led DFT to a highest saddle or a product over 0.1 eV lower in 8 of 28 repeated cases (by up to 1.19 eV), and to another sort of outcome in 3. On bare oxides alone, it found a lower one in 4 of 7. "], "members": [{"member": "Al", "note": "F* + Al(CH₃)₃ → CH₃* + AlF(CH₃)₂. Al goes to a terminal F that isn't bonded to that Sc atom. No saddle was found on its path. Its own record lists a doubt.", "r²SCAN+rVV10": 2.63, "HSE06-D3(BJ)": 2.59, "rev-vdW-DF2": 2.2, "RPBE": 1.3, "ωB97M-V": 2.54}, {"member": "Ga", "note": "F* + Ga(CH₃)₃ → CH₃* + GaF(CH₃)₂. Ga goes to a terminal F that isn't bonded to that Sc atom. In r²SCAN+rVV10 this path's own products lie 1.7 eV above the saddle. In r²SCAN+rVV10 another proposed path, which wasn't followed, has a saddle 0.7 eV lower. Its own record lists a doubt.", "r²SCAN+rVV10": 2.85, "HSE06-D3(BJ)": 2.8, "rev-vdW-DF2": 2.44, "RPBE": 1.59, "ωB97M-V": 2.79}, {"member": "In", "note": "F* + In(CH₃)₃ → CH₃* + InF(CH₃)₂. In goes to a terminal F that isn't bonded to that Sc atom. Its path ends far above the lowest product."}], "agreement": {"margin": 0.03, "all methods but RPBE": {"on_each_member's_sign": {"agree": 2, "disagree": 0}, "on_each_pair's_order": {"agree": 1, "disagree": 0}}, "all methods": {"on_each_member's_sign": {"agree": 2, "disagree": 0}, "on_each_pair's_order": {"agree": 1, "disagree": 0}}, "HSE06-D3(BJ) against r²SCAN+rVV10": {"on_each_member's_sign": {"agree": 2, "disagree": 0}, "on_each_pair's_order": {"agree": 1, "disagree": 0}, "mean_difference": -0.045, "mean_absolute_difference_as_percent_of_the_mean_size": 1.6, "mean_absolute_difference_in_changes_between_members_as_percent_of_their_mean_size": 4.5}, "rev-vdW-DF2 against r²SCAN+rVV10": {"on_each_member's_sign": {"agree": 2, "disagree": 0}, "on_each_pair's_order": {"agree": 1, "disagree": 0}, "mean_difference": -0.42, "mean_absolute_difference_as_percent_of_the_mean_size": 15.3, "mean_absolute_difference_in_changes_between_members_as_percent_of_their_mean_size": 9.1}, "ωB97M-V against r²SCAN+rVV10": {"on_each_member's_sign": {"agree": 2, "disagree": 0}, "on_each_pair's_order": {"agree": 1, "disagree": 0}, "mean_difference": -0.075, "mean_absolute_difference_as_percent_of_the_mean_size": 2.7, "mean_absolute_difference_in_changes_between_members_as_percent_of_their_mean_size": 13.6}, "RPBE against r²SCAN+rVV10": {"on_each_member's_sign": {"agree": 2, "disagree": 0}, "on_each_pair's_order": {"agree": 1, "disagree": 0}, "mean_difference": -1.29, "mean_absolute_difference_as_percent_of_the_mean_size": 47.3, "mean_absolute_difference_in_changes_between_members_as_percent_of_their_mean_size": 31.8}}}, {"quantity": "the adsorption energy, in eV", "methods_and_checks": ["A model of a step in thermal atomic layer etching. Materials and reagents are varied systematically, so this pair needn't be a known or workable etch. A star marks what is bound to the surface. Each gas is the one written molecule, though some would condense or form dimers, as those of Al and Ga do strongly. Plane-wave PAW DFT on slabs in the DFT code, with no zero-point terms. A learned potential proposed the structures, r²SCAN+rVV10 converged them, and any other method is a single point on those. This sort missed our check against the temperatures at which chlorosilanes begin to exchange Cl for F on fluoride powders, which tests only an order. Over 14 cases, the path's highest point over the free reagent in r²SCAN+rVV10 put 16 of 22 like pairs (73%) in the measured order, where the mark was 75% and chance gives 50%. No other reagent or sort of surface was tested. Si(CH₃)₄, which doesn't react, lay above SiCl₄ on 5 of the 5 fluorides that have both values, where the mark was 5 of 6. No single step's measured barrier was found. RPBE has no dispersion term, so can put a state that dispersion binds, as it does a large adsorbed molecule, far too high. The methods' agreement is therefore also counted without it. A search with twice the effort and another seed led DFT to a highest saddle or a product over 0.1 eV lower in 8 of 28 repeated cases (by up to 1.19 eV), and to another sort of outcome in 3. On bare oxides alone, it found a lower one in 4 of 7. "], "members": [{"member": "Al", "note": "F* + Al(CH₃)₃ → CH₃* + AlF(CH₃)₂. The gas is bound as an adduct, by its Al to the surface's F. Its own record lists a doubt.", "r²SCAN+rVV10": -1.96, "HSE06-D3(BJ)": -1.8, "rev-vdW-DF2": -1.51, "RPBE": -0.4, "ωB97M-V": -1.9}, {"member": "Ga", "note": "F* + Ga(CH₃)₃ → CH₃* + GaF(CH₃)₂. The gas is bound as an adduct, by its Ga to the surface's F. Its own record lists a doubt.", "r²SCAN+rVV10": -1.44, "HSE06-D3(BJ)": -1.28, "rev-vdW-DF2": -1.02, "RPBE": 0.06, "ωB97M-V": -1.37}, {"member": "In", "note": "F* + In(CH₃)₃ → CH₃* + InF(CH₃)₂. The gas is bound as an adduct, by its In to the surface's F. Its own record lists a doubt.", "r²SCAN+rVV10": -1.66, "HSE06-D3(BJ)": -1.48, "rev-vdW-DF2": -1.21, "RPBE": -0.1, "ωB97M-V": -1.58}], "agreement": {"margin": 0.03, "all methods but RPBE": {"on_each_member's_sign": {"agree": 3, "disagree": 0}, "on_each_pair's_order": {"agree": 3, "disagree": 0}}, "all methods": {"on_each_member's_sign": {"agree": 2, "disagree": 1}, "on_each_pair's_order": {"agree": 3, "disagree": 0}}, "HSE06-D3(BJ) against r²SCAN+rVV10": {"on_each_member's_sign": {"agree": 3, "disagree": 0}, "on_each_pair's_order": {"agree": 3, "disagree": 0}, "mean_difference": 0.167, "mean_absolute_difference_as_percent_of_the_mean_size": 9.9, "mean_absolute_difference_in_changes_between_members_as_percent_of_their_mean_size": 3.8}, "rev-vdW-DF2 against r²SCAN+rVV10": {"on_each_member's_sign": {"agree": 3, "disagree": 0}, "on_each_pair's_order": {"agree": 3, "disagree": 0}, "mean_difference": 0.44, "mean_absolute_difference_as_percent_of_the_mean_size": 26.1, "mean_absolute_difference_in_changes_between_members_as_percent_of_their_mean_size": 5.8}, "ωB97M-V against r²SCAN+rVV10": {"on_each_member's_sign": {"agree": 3, "disagree": 0}, "on_each_pair's_order": {"agree": 3, "disagree": 0}, "mean_difference": 0.07, "mean_absolute_difference_as_percent_of_the_mean_size": 4.2, "mean_absolute_difference_in_changes_between_members_as_percent_of_their_mean_size": 3.8}, "RPBE against r²SCAN+rVV10": {"on_each_member's_sign": {"agree": 2, "disagree": 1}, "on_each_pair's_order": {"agree": 3, "disagree": 0}, "mean_difference": 1.54, "mean_absolute_difference_as_percent_of_the_mean_size": 91.3, "mean_absolute_difference_in_changes_between_members_as_percent_of_their_mean_size": 11.5}}}, {"quantity": "the reaction energy, in eV", "methods_and_checks": ["A model of a step in thermal atomic layer etching. Materials and reagents are varied systematically, so this pair needn't be a known or workable etch. A star marks what is bound to the surface. Each gas is the one written molecule, though some would condense or form dimers, as those of Al and Ga do strongly. Plane-wave PAW DFT on slabs in the DFT code, with no zero-point terms. A learned potential proposed the structures, r²SCAN+rVV10 converged them, and any other method is a single point on those. This sort missed our check against the temperatures at which chlorosilanes begin to exchange Cl for F on fluoride powders, which tests only an order. Over 14 cases, the path's highest point over the free reagent in r²SCAN+rVV10 put 16 of 22 like pairs (73%) in the measured order, where the mark was 75% and chance gives 50%. No other reagent or sort of surface was tested. Si(CH₃)₄, which doesn't react, lay above SiCl₄ on 5 of the 5 fluorides that have both values, where the mark was 5 of 6. No single step's measured barrier was found. RPBE has no dispersion term, so can put a state that dispersion binds, as it does a large adsorbed molecule, far too high. The methods' agreement is therefore also counted without it. A search with twice the effort and another seed led DFT to a highest saddle or a product over 0.1 eV lower in 8 of 28 repeated cases (by up to 1.19 eV), and to another sort of outcome in 3. On bare oxides alone, it found a lower one in 4 of 7. "], "members": [{"member": "Al", "note": "F* + Al(CH₃)₃ → CH₃* + AlF(CH₃)₂. Its own record lists a doubt.", "r²SCAN+rVV10": 0.67, "HSE06-D3(BJ)": 0.79, "rev-vdW-DF2": 0.69, "RPBE": 0.9, "ωB97M-V": 0.65}, {"member": "Ga", "note": "F* + Ga(CH₃)₃ → CH₃* + GaF(CH₃)₂. Its own record lists a doubt.", "r²SCAN+rVV10": 1.41, "HSE06-D3(BJ)": 1.53, "rev-vdW-DF2": 1.42, "RPBE": 1.59, "ωB97M-V": 1.41}, {"member": "In", "note": "F* + In(CH₃)₃ → CH₃* + InF(CH₃)₂. The surface after is in the lowest form that was found with the ligand on that atom, and not the path's own. r²SCAN+rVV10 chose that product, and in RPBE the path's own is lower. Its own record lists a doubt.", "r²SCAN+rVV10": 1.43, "rev-vdW-DF2": 1.6, "RPBE": 2.17, "HSE06-D3(BJ)": 1.75, "ωB97M-V": 1.49}], "agreement": {"margin": 0.03, "all methods but RPBE": {"on_each_member's_sign": {"agree": 3, "disagree": 0}, "on_each_pair's_order": {"agree": 2, "disagree": 0, "too_close_to_tell": 1}}, "all methods": {"on_each_member's_sign": {"agree": 3, "disagree": 0}, "on_each_pair's_order": {"agree": 2, "disagree": 0, "too_close_to_tell": 1}}, "HSE06-D3(BJ) against r²SCAN+rVV10": {"on_each_member's_sign": {"agree": 3, "disagree": 0}, "on_each_pair's_order": {"agree": 2, "disagree": 0, "too_close_to_tell": 1}, "mean_difference": 0.187, "mean_absolute_difference_as_percent_of_the_mean_size": 16.0, "mean_absolute_difference_in_changes_between_members_as_percent_of_their_mean_size": 26.3}, "rev-vdW-DF2 against r²SCAN+rVV10": {"on_each_member's_sign": {"agree": 3, "disagree": 0}, "on_each_pair's_order": {"agree": 2, "disagree": 0, "too_close_to_tell": 1}, "mean_difference": 0.0667, "mean_absolute_difference_as_percent_of_the_mean_size": 5.7, "mean_absolute_difference_in_changes_between_members_as_percent_of_their_mean_size": 21.1}, "ωB97M-V against r²SCAN+rVV10": {"on_each_member's_sign": {"agree": 3, "disagree": 0}, "on_each_pair's_order": {"agree": 2, "disagree": 0, "too_close_to_tell": 1}, "mean_difference": 0.0133, "mean_absolute_difference_as_percent_of_the_mean_size": 2.3, "mean_absolute_difference_in_changes_between_members_as_percent_of_their_mean_size": 10.5}, "RPBE against r²SCAN+rVV10": {"on_each_member's_sign": {"agree": 3, "disagree": 0}, "on_each_pair's_order": {"agree": 2, "disagree": 0, "too_close_to_tell": 1}, "mean_difference": 0.383, "mean_absolute_difference_as_percent_of_the_mean_size": 32.8, "mean_absolute_difference_in_changes_between_members_as_percent_of_their_mean_size": 73.7}}}]}